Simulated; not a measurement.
{"formula": "LaZn10Al2", "space_group": "Fmmm", "property": "Bader charges", "method": {"name": "r²SCAN, with Bader's analysis of the density", "program": "our DFT code", "known_error": "In our tests on over 100 crystals, our DFT code's and VASP's mean charges of an element differed by 0.01 e in the median, and by about 0.3 e at most, in perchlorates, where our DFT code's match a calculation with all the electrons."}, "notes": ["Sites are numbered by element in the order of the structure's list, and are given only where an element's atoms differ by 0.05 e or more.", "A Bader charge is not an oxidation state: in a salt it's usually smaller, and in an alloy it also counts how the atoms share the space.", "Our own script averages the atoms' charges, and gives any maximum of the density on a bond between two like atoms of a non-metal or metalloid to those atoms.", "Electrons between the atoms, as in an electride, count as an atom's unless the density has a maximum there."], "values": {"mean_charges_e": {"La": 1.35, "Zn": -0.25, "Al": 0.59}, "charges_of_unlike_sites_e": {"Zn1": -0.13, "Zn2": -0.4, "Zn3": -0.17}, "mean_basin_volumes_Å3": {"La": 21.9, "Zn": 16.1, "Al": 13.0}}, "structure": {"cell": {"a": 5.299, "b": 12.559, "c": 12.57}, "sites": [["La", "4a", 0, 0, 0], ["Zn", "8d", 0.25, 0, 0.25], ["Zn", "16m", 0, 0.1107, 0.3859], ["Zn", "16m", 0, 0.1782, 0.1792], ["Al", "8e", 0.25, 0.25, 0]], "relaxed_in": "r²SCAN", "starting_structure": "a calculated one from the Alexandria database"}, "ground_state": {"method": "r²SCAN", "program": "our DFT code", "energy_above_hull_meV_per_atom": 46, "magnetic_order": "none"}, "run_times": {"this_property": ["Our DFT code, r²SCAN single point with Bader charges (13 atoms, 500 k-points): 18 s on 16 vCPUs (AMD EPYC)."]}}